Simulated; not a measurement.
{"formula": "Ca2WMoO6", "space_group": "P2_1/c", "property": "electric field gradients and quadrupole couplings", "method": {"name": "r²SCAN+U (U = 3 eV on W and 2.7 eV on Mo)", "program": "dft", "known_error": "In our tests on 74 crystals, none a known magnet or with a U, 83 quadrupole couplings lay typically 10% from the measured ones, but small ones can be far off, and in four salts with nearly degenerate d orbitals Fe's Mössbauer splittings were mostly 1.6 to 3 times too large."}, "notes": ["The gradients are for atoms at rest. Vzz is the tensor's principal value of largest size. A coupling is the size of eQVzz/h, for the isotope's tabulated quadrupole moment Q (Stone, IAEA, INDC(NDS)-0833, 2021). A site's number counts its element's sites in the structure's order.", "Spin–orbit coupling is left out, which can move the gradients at and beside W. In our tests it moved some heavy elements' by next to nothing, and Bi's in Bi₂Se₃ by over half.", "We haven't compared a gradient at W with measurement, so the known error doesn't cover it.", "The remaining notes are on the crystal's structure and ground state.", "The gap in r²SCAN+U may be too narrow, but a U on Mo or W can also open a gap in a crystal that is really a metal.", "The magnetic orders were compared without spin–orbit coupling, which is strong on W, and can change which is lowest.", "r²SCAN+U can choose the wrong magnetic order, or give one to a crystal that really has none."], "caution": "The crystal's structure or ground state is in some doubt; see the notes after the results.", "values": {"sites": {"Ca": {"Vzz_1e21_V_per_m2": -2.87, "asymmetry": 0.55, "isotope": "43Ca", "quadrupole_coupling_size_MHz": 2.83, "highest_NQR_line_MHz": 0.588}, "W": {"Vzz_1e21_V_per_m2": 15.7, "asymmetry": 0.09}, "Mo": {"Vzz_1e21_V_per_m2": 4.69, "asymmetry": 0.52, "isotope": "95Mo", "quadrupole_coupling_size_MHz": 2.49, "highest_NQR_line_MHz": 0.713}, "O1": {"Vzz_1e21_V_per_m2": 4.61, "asymmetry": 0.68, "Vzz_axis": "at 17° to its shortest bond (to W)", "isotope": "17O", "quadrupole_coupling_size_MHz": 2.85, "highest_NQR_line_MHz": 0.795}, "O2": {"Vzz_1e21_V_per_m2": 3.2, "asymmetry": 0.55, "Vzz_axis": "towards a neighbouring Mo", "isotope": "17O", "quadrupole_coupling_size_MHz": 1.98, "highest_NQR_line_MHz": 0.565}, "O3": {"Vzz_1e21_V_per_m2": 4.99, "asymmetry": 0.44, "isotope": "17O", "quadrupole_coupling_size_MHz": 3.09, "highest_NQR_line_MHz": 0.895}}}, "structure": {"cell": {"a": 5.447, "b": 5.655, "c": 9.563, "beta": 124.41}, "sites": [["Ca", "4e", 0.2398, 0.0529, 0.7508], ["W", "2a", 0, 0, 0], ["Mo", "2d", 0.5, 0, 0.5], ["O", "4e", 0.1322, 0.2094, 0.44], ["O", "4e", 0.2418, 0.6903, 0.4555], ["O", "4e", 0.3421, 0.041, 0.2425]], "relaxed_in": "r²SCAN+U (U = 3 eV on W and 2.7 eV on Mo)", "starting_structure": "a calculated one from the Alexandria database"}, "ground_state": {"method": "r²SCAN+U", "program": "dft", "energy_above_hull_meV_per_atom": 20, "magnetic_order": "antiferromagnetic"}, "notes_on_the_results": {"notes": ["By Löwdin's projections, O1's p orbital along the axis of Vzz holds 1.60 electrons, and the two across it 1.72 each on average; O2's p orbital along the axis of Vzz holds 1.61 electrons, and the two across it 1.70 each on average; O3's p orbital along the axis of Vzz holds 1.60 electrons, and the two across it 1.72 each on average. These counts move charge from anions to cations, so they compare only between sites with like neighbours, and to about 0.03 electron. In our tests an imbalance of under 0.2 electron followed the gradient poorly.", "The gradients are those of the magnetic state, whose order, uneven filling of the orbitals or slight distortion can give a site a gradient or an asymmetry that the structure's symmetry forbids. Where it makes a site's atoms differ, the largest is given. Vzz runs from +4.42 to +4.61 at O1, from +3.00 to +3.20 at O2, from −2.87 to −2.60 at Ca, from +13.4 to +15.7 at W and from +4.52 to +4.69 at Mo. An NQR line leaves out the hyperfine field of that order, which would split it.", "The remaining notes are on the crystal's structure and ground state.", "The lowest calculated mixture of competing phases rests on the fitted energy of Mo, with which that metal's compounds are usually off by 0.1 eV for each of its atoms, and seldom by over 0.3. Alloys and other metal-rich compounds of Mo are left out in r²SCAN+U, and one of them might lower the mixture.", "In its magnetic order, a distortion shifts atoms by up to 0.03 Å, which is averaged out in the structure that is given.", "The electrons with a U may settle in several states, and this is the lowest that a search found in this cell."]}, "run_times": {"this_property": ["r²SCAN+U single point with electric field gradients (40 atoms, 90 k-points, spin-polarised): 73 s on 16 vCPUs (AMD EPYC).", "r²SCAN+U single point (40 atoms, 90 k-points, spin-polarised): 89 s on 16 vCPUs (AMD EPYC).", "Together these used 43 vCPU-minutes."]}}